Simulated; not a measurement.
{"material": "amorphous SiO₂/largely crystalline HfO₂ with an oxide layer of 75% Te and 25% La", "family": "dipole layers between amorphous silica and largely crystalline hafnia", "design": {"dopant": "Te", "codopant": "La", "share": 25}, "added_cations_1e14_per_cm2": {"La": 1.81, "Te": 5.44}, "method": "Learned potentials made this structure. NEP89 quenched the two films, and PET-MAD relaxed them, and then, with every mass set to 25 u, melted the middle of the stack at 5000 K, held it at 3200 K for 4.5 ps, cooled it to 1400 K in 9 ps and then to 100 K, and relaxed it. r²SCAN at 500 eV (PAW, Γ point, dipole correction) then relaxed it for up to 12 steps, towards 0.12 eV/Å. Atoms tagged 0 stayed where the potentials put them, and those tagged 2 moved as one body. The undoped stacks' and crystalline oxides' values were calculated beforehand in the DFT code, with the same PAW files. A threshold shift is the vacuum step of a blank, which is the same stack with a layer of HfO₂, less this stack's.", "check_against_measurements": "This method missed its check: for six elements, differences between mean shifts were 0.32 V off, where 0.25 was allowed and predicting no change gives 0.44. That supports a large change's direction, and not its size. The other quantities are unchecked. No measured shift was compared for Te.", "limits": "There is no silicon channel, gate metal or fixed charge, and the layer was put at the interface by hand. The potentials have no explicit long-range electrostatics. PET-MAD's energies favour large dipoles more than r²SCAN's do, so it probably exaggerates differences between layers. The slab's free faces can set its gap. The melt's height is fixed by an assumed volume for each oxide, which the added thickness mostly repeats.", "note": "This is one small glass. Its step scatters from glass to glass by 0.6 to 1.2 V, depending on the layer, so only the mean of many is a prediction. A state's shares are as the DFT code divides it among the atoms, and another division would give other shares.", "zero_of_the_shifts": "The blank only adds HfO₂ to HfO₂, which should shift nothing, yet its vacuum step lies 0.26 ± 0.05 V from that of the stack with no layer, for an unknown cause. So the zero of these shifts is unsure by about that much, and those from the blank were mostly more negative than the measured ones.", "threshold_shift_of_all_cells_V": {"mean": -0.716, "standard_error": 0.081, "cells": 128, "mean_from_the_stack_with_no_layer": -0.451}, "r2SCAN": {"vacuum_step_hafnia_less_silica_eV": -0.114, "slab_gap_eV": 1.803, "highest_filled_state_shares": {"O": 0.95, "Si": 0.0, "Hf": 0.05, "Te": 0.0, "La": 0.0}, "lowest_empty_state_shares": {"O": 0.46, "Si": 0.05, "Hf": 0.0, "Te": 0.49, "La": 0.0}, "threshold_shift_V": -1.406, "largest_force_left_eV_per_angstrom": 1.421, "dopants": {"La": {"effective_coordination_number": 5.26, "oxygen_bond_angstrom": 2.449, "share_of_its_oxygens_on_Si": 0.08, "share_of_its_oxygens_on_Hf": 0.83}, "Te": {"effective_coordination_number": 3.15, "oxygen_bond_angstrom": 1.918, "share_of_its_oxygens_on_Si": 0.47, "share_of_its_oxygens_on_Hf": 0.37}}, "Si_O_Si_bridges": 42, "oxygens_on_one_Si": 12, "O_O_bonds": 0}, "structure_from_the_learned_potentials": {"cell_angstrom": [10.5, 10.5, 30.0], "elements": "O Si O Si O O O Si O O Si Si O O Si Si O Si O Si O O O O O O Si O O Si Si O Si O O O O O O O O O Si O Si Si Si Si O O O O O O O O Si Si O O O O Si Si O O Si O O O O Si O O Hf O Hf O O O O O O O Hf Hf O Hf O O O O O O O O O O O Hf O Hf O O O Hf Hf O Hf O Hf O O O O Hf O O O O O Hf Hf Hf O Hf O Hf O O O O O Hf Hf O Hf Hf Hf O Hf O Hf O Te O O Te O O O O O Te O O La Te O La O O O O Te O Te", "tags": "10011010111001110001011000111001110010000001100101111000100010110011111012112111111111122212211122222221211122212221212122211111222121122221112211111111111111111111111", "positions_angstrom": [[5.662, 1.509, 12.336], [8.084, 5.656, 6.666], [2.458, 1.23, 7.862], [2.477, 0.546, 11.452], [4.484, 6.269, 9.986], [4.621, 7.228, 5.571], [2.016, 3.014, 9.996], [8.967, 0.831, 7.25], [1.37, 6.929, 13.39], [3.705, 6.098, 12.418], [1.379, 3.15, 11.51], [7.81, 8.662, 6.867], [7.625, 8.585, 8.5], [8.24, 7.118, 10.47], [4.908, 5.607, 11.436], [7.86, 8.653, 10.109], [8.011, 5.58, 8.294], [2.859, 3.557, 5.833], [8.404, 7.239, 6.339], [7.065, 5.602, 13.549], [5.014, 1.647, 7.308], [7.28, 6.698, 14.686], [10.272, 2.98, 11.911], [6.356, 9.006, 6.235], [0.539, 3.223, 8.03], [4.599, 8.04, 8.034], [6.062, 2.687, 11.274], [7.617, 2.976, 11.584], [6.268, 6.108, 12.187], [5.016, 5.669, 5.985], [3.93, 6.607, 8.46], [6.562, 9.178, 10.986], [1.233, 7.371, 9.313], [1.674, 4.646, 12.01], [9.648, 1.973, 6.301], [4.716, 5.544, 7.563], [0.969, 0.367, 10.786], [10.43, 6.488, 9.018], [6.643, 5.344, 5.901], [5.637, 10.237, 8.824], [2.336, 6.854, 8.218], [2.965, 3.714, 7.444], [6.07, 1.26, 8.456], [9.21, 4.745, 10.468], [5.81, 1.948, 16.556], [10.417, 3.417, 6.512], [4.815, 8.59, 6.505], [2.082, 6.218, 12.174], [9.85, 0.458, 8.544], [9.185, 9.518, 10.518], [5.891, 1.513, 14.995], [2.205, 1.951, 12.276], [1.793, 7.038, 10.79], [3.967, 4.629, 5.238], [7.546, 1.38, 7.808], [0.984, 8.976, 9.11], [6.213, 0.716, 13.66], [3.644, 0.997, 6.72], [3.87, 9.921, 6.29], [9.304, 4.615, 6.281], [3.675, 0.724, 10.272], [1.226, 3.705, 5.529], [8.959, 6.01, 9.532], [8.911, 3.9, 11.791], [8.76, 9.914, 6.462], [3.258, 1.998, 5.473], [10.495, 10.104, 9.739], [5.511, 9.76, 13.756], [5.99, 2.196, 9.749], [8.484, 4.876, 13.053], [0.884, 8.218, 15.715], [2.073, 2.758, 8.396], [3.112, 2.907, 18.811], [3.257, 9.094, 22.94], [8.908, 10.375, 18.176], [8.556, 7.796, 21.134], [1.505, 7.98, 23.226], [5.102, 0.265, 20.4], [5.592, 7.502, 18.78], [3.565, 9.364, 18.972], [9.348, 3.836, 16.317], [2.472, 7.112, 18.052], [2.186, 5.556, 20.373], [5.276, 5.994, 16.444], [3.676, 7.106, 19.636], [3.374, 3.824, 20.429], [7.201, 0.481, 19.121], [10.256, 0.067, 24.329], [8.504, 4.165, 24.755], [5.003, 4.164, 24.762], [0.975, 5.559, 16.234], [8.507, 1.359, 24.704], [1.508, 9.419, 24.752], [4.566, 8.186, 21.132], [5.074, 3.983, 11.347], [1.655, 8.39, 21.1], [10.255, 9.094, 22.939], [8.504, 9.416, 24.754], [5.005, 6.607, 24.705], [3.257, 5.314, 24.331], [10.252, 1.317, 22.744], [3.257, 0.064, 24.331], [1.502, 6.608, 24.698], [8.542, 2.287, 21.208], [1.501, 1.36, 24.701], [10.378, 1.797, 20.393], [10.247, 8.57, 20.431], [1.472, 2.602, 16.322], [6.756, 0.065, 24.331], [3.258, 3.845, 22.94], [8.504, 2.729, 23.229], [9.375, 8.816, 13.825], [6.751, 3.846, 22.941], [3.257, 1.318, 22.749], [5.006, 9.415, 24.758], [3.284, 10.023, 20.881], [6.75, 6.568, 22.749], [9.167, 7.221, 16.446], [6.753, 9.096, 22.939], [1.37, 3.198, 21.145], [10.255, 6.567, 22.744], [8.504, 7.98, 23.228], [6.754, 5.314, 24.333], [5.651, 9.638, 18.591], [4.947, 2.784, 21.189], [7.109, 7.118, 16.817], [5.524, 8.801, 16.43], [6.635, 1.784, 20.577], [1.508, 4.166, 24.754], [3.256, 6.568, 22.747], [5.009, 1.358, 24.707], [10.463, 9.008, 18.386], [8.507, 6.606, 24.698], [8.411, 3.618, 18.15], [0.351, 5.187, 20.859], [10.256, 3.843, 22.939], [5.005, 7.978, 23.23], [1.507, 2.729, 23.227], [10.256, 5.314, 24.328], [9.705, 1.784, 18.461], [0.616, 7.21, 17.577], [7.239, 2.392, 17.057], [5.004, 2.727, 23.231], [6.754, 1.32, 22.747], [4.665, 9.523, 10.361], [7.56, 8.825, 17.922], [5.07, 0.847, 17.483], [4.238, 8.961, 15.031], [4.738, 3.221, 16.487], [10.418, 6.659, 19.51], [1.739, 0.672, 20.17], [3.151, 9.767, 12.15], [7.851, 0.583, 13.498], [4.558, 4.722, 15.355], [9.536, 10.42, 20.24], [7.691, 5.586, 18.01], [6.847, 6.007, 20.229], [10.198, 7.192, 14.685], [9.036, 0.065, 16.102], [2.581, 1.056, 17.738], [4.66, 5.368, 20.048], [6.959, 3.496, 19.555], [6.075, 4.405, 14.191], [9.833, 4.004, 19.69], [0.481, 3.896, 15.454], [3.229, 10.36, 15.636], [9.503, 0.134, 14.327]]}, "structure_after_r2SCAN": {"cell_angstrom": [10.5, 10.5, 30.0], "elements": "O Si O Si O O O Si O O Si Si O O Si Si O Si O Si O O O O O O Si O O Si Si O Si O O O O O O O O O Si O Si Si Si Si O O O O O O O O Si Si O O O O Si Si O O Si O O O O Si O O Hf O Hf O O O O O O O Hf Hf O Hf O O O O O O O O O O O Hf O Hf O O O Hf Hf O Hf O Hf O O O O Hf O O O O O Hf Hf Hf O Hf O Hf O O O O O Hf Hf O Hf Hf Hf O Hf O Hf O Te O O Te O O O O O Te O O La Te O La O O O O Te O Te", "tags": "10011010111001110001011000111001110010000001100101111000100010110011111012112111111111122212211122222221211122212221212122211111222121122221112211111111111111111111111", "positions_angstrom": [[5.723, 1.54, 12.284], [8.084, 5.656, 6.666], [2.458, 1.23, 7.862], [2.49, 0.503, 11.448], [4.483, 6.262, 9.96], [4.621, 7.228, 5.571], [2.044, 2.95, 9.983], [8.967, 0.831, 7.25], [1.374, 6.671, 13.406], [3.761, 6.134, 12.386], [1.432, 3.107, 11.497], [7.81, 8.662, 6.867], [7.625, 8.585, 8.5], [8.269, 7.117, 10.464], [4.944, 5.617, 11.401], [7.864, 8.651, 10.108], [8.011, 5.58, 8.294], [2.859, 3.557, 5.833], [8.404, 7.239, 6.339], [7.17, 5.721, 13.399], [5.014, 1.647, 7.308], [7.327, 6.906, 14.437], [10.322, 3.012, 11.894], [6.356, 9.006, 6.235], [0.539, 3.223, 8.03], [4.599, 8.04, 8.034], [6.109, 2.723, 11.248], [7.661, 3.03, 11.568], [6.33, 6.148, 12.039], [5.016, 5.669, 5.985], [3.93, 6.607, 8.46], [6.559, 9.181, 10.958], [1.234, 7.37, 9.316], [1.834, 4.578, 11.928], [9.648, 1.973, 6.301], [4.716, 5.544, 7.563], [0.987, 0.38, 10.754], [10.43, 6.488, 9.018], [6.643, 5.344, 5.901], [5.637, 10.237, 8.824], [2.336, 6.854, 8.218], [2.965, 3.714, 7.444], [6.07, 1.26, 8.456], [9.263, 4.701, 10.374], [6.252, 1.897, 16.485], [10.417, 3.417, 6.512], [4.815, 8.59, 6.505], [2.142, 6.153, 12.134], [9.85, 0.458, 8.544], [9.184, 9.516, 10.499], [5.966, 1.66, 14.893], [2.222, 1.901, 12.278], [1.787, 7.021, 10.794], [3.967, 4.629, 5.238], [7.546, 1.38, 7.808], [0.984, 8.976, 9.11], [6.317, 0.772, 13.608], [3.644, 0.997, 6.72], [3.87, 9.921, 6.29], [9.304, 4.615, 6.281], [3.708, 0.696, 10.285], [1.226, 3.705, 5.529], [8.97, 6.008, 9.522], [8.968, 3.943, 11.742], [8.76, 9.914, 6.462], [3.258, 1.998, 5.473], [10.494, 10.102, 9.742], [5.596, 9.826, 13.644], [6.021, 2.232, 9.721], [8.6, 5.013, 12.922], [1.186, 8.147, 15.429], [2.073, 2.758, 8.396], [3.307, 3.038, 18.336], [3.485, 9.242, 22.558], [9.061, 10.612, 17.839], [8.759, 7.963, 20.759], [1.733, 8.128, 22.843], [5.254, 0.449, 20.134], [5.944, 7.583, 18.452], [3.78, 9.465, 18.674], [9.424, 3.664, 15.75], [2.645, 7.322, 17.734], [2.389, 5.686, 20.015], [5.373, 6.176, 16.142], [3.787, 7.224, 19.368], [3.576, 3.936, 19.969], [7.432, 0.382, 19.057], [10.484, 0.215, 23.946], [8.732, 4.313, 24.372], [5.231, 4.312, 24.379], [0.942, 5.222, 16.883], [8.735, 1.507, 24.321], [1.735, 9.567, 24.37], [4.84, 8.318, 20.745], [5.095, 3.998, 11.318], [1.912, 8.481, 20.703], [10.482, 9.243, 22.557], [8.732, 9.565, 24.372], [5.233, 6.756, 24.322], [3.484, 5.462, 23.948], [10.48, 1.466, 22.361], [3.485, 0.212, 23.949], [1.73, 6.757, 24.315], [8.744, 2.467, 20.836], [1.729, 1.508, 24.318], [10.598, 1.92, 20.088], [10.455, 8.731, 20.085], [1.555, 2.519, 15.788], [6.983, 0.213, 23.948], [3.486, 3.993, 22.557], [8.731, 2.877, 22.846], [10.318, 9.646, 13.411], [6.979, 3.994, 22.558], [3.485, 1.466, 22.366], [5.234, 9.564, 24.375], [3.487, 10.178, 20.562], [6.978, 6.716, 22.366], [9.361, 7.378, 16.026], [6.981, 9.244, 22.556], [1.586, 3.346, 20.747], [10.483, 6.715, 22.362], [8.732, 8.128, 22.846], [6.982, 5.462, 23.95], [5.857, 9.687, 18.386], [5.173, 2.984, 20.791], [7.245, 7.272, 16.548], [5.567, 8.859, 16.206], [6.836, 1.892, 20.232], [1.736, 4.315, 24.372], [3.484, 6.716, 22.364], [5.236, 1.507, 24.324], [10.555, 9.124, 18.052], [8.734, 6.754, 24.316], [8.713, 3.682, 17.767], [0.544, 5.321, 20.511], [10.484, 3.991, 22.557], [5.233, 8.126, 22.847], [1.735, 2.877, 22.844], [10.484, 5.463, 23.945], [10.068, 1.964, 18.156], [0.781, 7.28, 17.305], [7.816, 1.824, 16.902], [5.232, 2.876, 22.849], [6.982, 1.468, 22.364], [4.667, 9.499, 10.352], [7.735, 9.103, 17.35], [5.294, 0.92, 17.337], [4.294, 8.972, 14.839], [5.775, 3.504, 16.661], [10.621, 6.813, 19.234], [1.97, 0.813, 19.83], [3.161, 9.695, 12.105], [7.942, 0.626, 13.508], [4.88, 4.601, 15.39], [9.793, 10.591, 19.901], [7.969, 5.675, 17.606], [7.046, 6.033, 19.865], [10.273, 7.751, 14.27], [9.702, 0.143, 15.849], [2.698, 1.086, 17.403], [4.827, 5.49, 19.581], [7.171, 3.476, 19.011], [6.266, 4.489, 14.056], [9.919, 4.231, 19.36], [0.718, 4.116, 15.348], [3.358, 10.441, 15.385], [9.764, 0.827, 14.141]]}, "run_times": ["melt and quench of 2 cells with the learned potential PET-MAD, 64 runs (167 atoms): 2,096 to 5,328 s each on 4 vCPUs (AMD EPYC, Intel Xeon).", "r²SCAN relaxation, 128 runs (167 atoms): 142 to 1,165 s each on 16 vCPUs (AMD EPYC, Intel Xeon).", "HSE06 single point, 4 runs (167 atoms): 651 to 1,505 s each on 16 vCPUs (AMD EPYC, Intel Xeon)."]}